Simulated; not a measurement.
{"formula": "BaAg2Al", "space_group": "R-3m", "property": "orbital make-up of the electronic states", "method": {"name": "r²SCAN, with Löwdin's projections of the states", "program": "our DFT code", "known_error": "In our tests on 61 crystals, our DFT code and VASP agreed within 0.05 eV on a centre and 1 point on a share nine times in ten, but another choice of orbitals often changes a share by 10 to 60% of itself, and typically moves a centre by 0.1 eV, or by 0.3 for an early metal's d and 0.7 for a metal's p."}, "notes": ["Our DFT code projects the states on free atoms' orbitals, made orthogonal by Löwdin's method, and our own script averages over energy, so counts and shares are approximate.", "A shell's centre is the mean energy of the middle 80% of its filled states, over all its element's atoms, and its marks are the means around their 10% and 90% points. Its count includes its share of the bonds, so a formally empty shell has one too.", "Energies are from the Fermi level, and states are counted down to −12 eV, or −17 for Ba 5p and Al 3p. A shell may have gaps between its marks, so its centre is a mean and needn't be a level. Weight in a distant band can pull a mark far out, and the centre too.", "Densities of states are of both spins, and are converged to about 5%, except beside narrow peaks and in dips. Those at the Fermi level are averaged over about 0.1 eV, so beside a steep edge they take in its tail.", "The rest of the states lies in shells that aren't named, such as most elements' outer s, or in no orbital, as between the atoms. Most metals' empty p shells aren't projected on, so their neighbours' counts and shares take in part of that weight.", "The empty d shell of Ba is projected on for the shares, and not for the counts.", "The d shell of Ba is wide enough to take in part of the neighbours' states, so its weight at the Fermi level can be too high.", "These states are calculated without spin–orbit coupling, which would split Ba 5p."], "values": {"filled_shells": {"Ba 5p": {"electrons_per_atom": 6.0, "centre_eV": -14.15, "lower_mark_eV": -14.3, "upper_mark_eV": -14.1}, "Ag 4d": {"electrons_per_atom": 9.8, "centre_eV": -5.2, "lower_mark_eV": -6.2, "upper_mark_eV": -4.4}, "Al 3p": {"electrons_per_atom": 3.0, "centre_eV": -2.07, "lower_mark_eV": -5.8, "upper_mark_eV": -0.2}}, "states_at_the_fermi_level_per_eV_per_atom": 0.5, "mean_states_per_eV_per_atom_in_ranges_from_the_fermi_level": {"−1.5 to 0 eV": 0.46, "−0.3 to 0 eV": 0.65, "0 to 0.3 eV": 0.44, "0 to 1.5 eV": 0.59}, "shares_at_the_fermi_level_percent": {"Al 3p": 44, "Ba 5d": 31, "Ag 4d": 7, "the rest": 18}, "states_at_the_fermi_level_per_eV_per_atom_of_its_element": {"Ba 5d": 0.63, "Ag 4d": 0.068, "Al 3p": 0.88}}, "structure": {"cell": {"a": 4.62, "c": 17.464}, "sites": [["Ba", "3a", 0, 0, 0], ["Ag", "6c", 0, 0, 0.1939], ["Al", "3b", 0, 0, 0.5]], "relaxed_in": "r²SCAN", "starting_structure": "a calculated one from the Alexandria database"}, "ground_state": {"method": "r²SCAN", "program": "our DFT code", "energy_above_hull_meV_per_atom": 43, "magnetic_order": "none"}, "notes_on_the_results": {"notes": ["Within 1.5 eV of the Fermi level the density of states, per eV and atom and averaged over about 0.1 eV, is highest (0.92) at +1.25 eV. Within 1.5 eV of the Fermi level it is lowest (0.31) at the lower end of that range."]}, "run_times": {"this_property": ["Our DFT code, r²SCAN single point with density of states, 2 runs (4 atoms, 9×9×9 k-mesh, 17×17×17 k-mesh for the density of states): 9 to 11 s each on 16 vCPUs (AMD EPYC).", "Of these, the runs added for the analysis of the shells (methods run: r²SCAN) used 2.4 vCPU-minutes.", "Of these, the runs added for the analysis of the Fermi level (methods run: r²SCAN) used 2.9 vCPU-minutes.", "A calculation may also rest on runs that weren't added for it."]}}